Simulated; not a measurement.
{"formula": "CaUO2(SeO3)2", "space_group": "P-1", "property": "Bader charges", "method": {"name": "r²SCAN, with Bader's analysis of the density", "program": "our DFT code", "known_error": "In our tests on over 100 crystals, our DFT code's and VASP's mean charges of an element differed by 0.01 e in the median, and by about 0.3 e at most, in perchlorates, where our DFT code's match a calculation with all the electrons."}, "notes": ["Sites are numbered by element in the order of the structure's list, and are given only where an element's atoms differ by 0.05 e or more.", "A Bader charge is not an oxidation state: in a salt it's usually smaller, and in an alloy it also counts how the atoms share the space.", "Our own script averages the atoms' charges, and gives any maximum of the density on a bond between two like atoms of a non-metal or metalloid to those atoms.", "The values leave out spin–orbit coupling.", "The remaining notes are on the crystal's structure and ground state.", "Where empty 5f levels set the gap, that in r²SCAN can be far narrower than a hybrid functional's, and we haven't tested it against measurement.", "With spin–orbit coupling a gap in r²SCAN is usually too narrow, so it needn't be nearer the real one than the gap without."], "values": {"mean_charges_e": {"Ca": 1.67, "U": 3.08, "Se": 2.09, "O": -1.12}, "charges_of_unlike_sites_e": {"O1": -0.91, "O2": -1.17, "O3": -1.16, "O4": -1.2, "O5": -1.12, "O6": -1.0, "O7": -1.17, "O8": -1.2}, "mean_basin_volumes_Å3": {"Ca": 11.9, "U": 14.7, "Se": 16.0, "O": 15.7}}, "structure": {"cell": {"a": 5.568, "b": 6.671, "c": 11.058, "alpha": 103.59, "beta": 93.37, "gamma": 110.81}, "sites": [["Ca", "2i", 0.1712, 0.2474, 0.4368], ["U", "2i", 0.3332, 0.7391, 0.8317], ["Se", "2i", 0.1836, 0.1864, 0.8734], ["Se", "2i", 0.2373, 0.7047, 0.3521], ["O", "2i", 0.0527, 0.6503, 0.9055], ["O", "2i", 0.0572, 0.5184, 0.6489], ["O", "2i", 0.1725, 0.9798, 0.7456], ["O", "2i", 0.1779, 0.9031, 0.4558], ["O", "2i", 0.389, 0.4174, 0.8406], ["O", "2i", 0.3905, 0.1781, 0.2503], ["O", "2i", 0.3877, 0.1265, 0.9701], ["O", "2i", 0.4281, 0.6234, 0.4353]], "relaxed_in": "r²SCAN", "starting_structure": "a calculated one from the Materials Project"}, "ground_state": {"method": "r²SCAN", "program": "our DFT code", "energy_above_hull_meV_per_atom": 0, "magnetic_order": "none"}, "run_times": {"this_property": ["Our DFT code, r²SCAN single point with Bader charges (24 atoms, 120 k-points): 47 s on 16 vCPUs (AMD EPYC)."]}}